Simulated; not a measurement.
{"formula": "Cs2AgP", "space_group": "Cmcm", "property": "band gap under pressure", "method": {"name": "r²SCAN+rVV10, from cells of slightly less and more volume with the shape and atoms relaxed, at 0 K", "program": "dft", "known_error": "In our tests of r²SCAN on nine mostly stiff crystals without moments, the gap's dE/d ln V was on average 1.0 eV from the measured one and its dE/dP 7 meV per GPa, though a soft crystal's error per GPa can be many times that."}, "notes": ["The remaining notes are on the crystal's structure and ground state.", "The gap in r²SCAN+rVV10 is typically 20 to 30% too narrow, by our tests."], "caution": "Some of these results are doubtful; see the notes after them.", "values": {"gap_slope_with_pressure_meV_per_GPa": -62.2, "gap_slope_with_log_volume_eV": 1.38, "least_direct_gap_slope_with_log_volume_eV": 0.96, "hydrostatic_bulk_modulus_GPa": 22.2}, "structure": {"cell": {"a": 10.896, "b": 7.937, "c": 6.251}, "sites": [["Cs", "8g", 0.1709, 0.3566, 0.25], ["Ag", "4a", 0, 0, 0], ["P", "4c", 0, 0.7638, 0.25]], "relaxed_in": "r²SCAN+rVV10", "starting_structure": "a calculated one, made by putting other elements into a structure from the Materials Project or the Crystallography Open Database and relaxing it with the learned potential PET-OMat"}, "ground_state": {"method": "r²SCAN+rVV10", "program": "dft", "energy_above_hull_meV_per_atom": 0, "band_gap_eV": 1.13, "magnetic_order": "none"}, "notes_on_the_results": {"notes": ["With 2% less and more volume (steps of 0.02 in ln V), and the shape and atoms relaxed, the pressure changes by +0.47 and −0.42 GPa, which is a bulk modulus of 22.2 GPa. Each 1% of volume changes a by 0.32%, b by 0.27% and c by 0.41%.", "The r²SCAN+rVV10 gap changes by −28 meV when squeezed and by +27 meV when stretched, so dE/d ln V is 1.38 eV and dE/dP is −62.2 meV per GPa.", "The least direct gap changes by −19 meV when squeezed and by +19 meV when stretched, so its dE/d ln V is 0.96 eV and its dE/dP is −43.2 meV per GPa.", "A slope of under 1 eV in the volume is within the method's error, so even its sign is unsure."]}, "run_times": {"this_property": ["r²SCAN+rVV10 relaxation in a fixed cell, 6 runs (8 atoms, 144 k-points): from 4 s (1 step) to 13 s (4 steps) on 16 vCPUs, summing to 51 s.", "r²SCAN+rVV10 single point with band energies, 3 runs (8 atoms, 36 k-points, bands at 39 k-points): 6 to 10 s each on 4 vCPUs, summing to 22 s.", "Together these used 15 vCPU-minutes."]}}